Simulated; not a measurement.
{"series": "Capture at the (+2/+1) level of interstitial Ga, in several hosts", "what_changes": "the host", "about": "These values are gathered from the members' own records, and the series may have further members that aren't given here. A pair of members is compared in the methods that have both. The methods disagree on it if two put it in opposite orders, each by more than any stated margin, and it's otherwise too close to tell if one is within that margin. Signs are counted likewise. A percentage is null where the mean size is within the margin. Agreement between methods doesn't show that they're right.", "quantities": [{"quantity": "the level above the valence band, in eV", "methods_and_checks": ["DFT, in supercells of 120 to 224 sites, with the screened hybrid HSE06, r²SCAN with 1/ε∞ of exact exchange (DD-r²SCAN), the middle-range hybrid HISS and plain r²SCAN. Each has its own band edges and its own curves, along the line between the two charges' minima. A small v is a vacancy. HSE06's levels passed their lab check, missing 55 measured ones, mostly in Si, Ge and GaN, by 0.13 eV on average (10% of the gap), while HISS's and r²SCAN's failed it. HSE06's differences within a host missed by 0.14 eV, nearly their own mean size, its only three in oxides were about 0.4 eV too shallow, and no gate oxide or silicon nitride was checked."], "members": [{"member": "Ga_i in zinc-blende GaP", "note": "Its own record has further notes.", "HSE06": 0.63, "DD-r²SCAN": 0.65, "HISS": 0.83, "r²SCAN": 0.34}, {"member": "Ga_i in wurtzite GaN", "note": "Its own record has further notes.", "HSE06": 2.03, "DD-r²SCAN": 2.29, "HISS": 2.38, "r²SCAN": 1.52}, {"member": "Ga_i in β-Ga₂O₃", "note": "+2 is never the stable charge.", "HSE06": 3.52, "DD-r²SCAN": 4.34, "HISS": 4.24, "r²SCAN": 2.63}], "agreement": {"margin": 0.03, "all methods": {"on_each_member's_sign": {"agree": 3, "disagree": 0}, "on_each_pair's_order": {"agree": 3, "disagree": 0}}, "DD-r²SCAN against HSE06": {"on_each_member's_sign": {"agree": 3, "disagree": 0}, "on_each_pair's_order": {"agree": 3, "disagree": 0}, "mean_difference": 0.367, "mean_absolute_difference_as_percent_of_the_mean_size": 17.8, "mean_absolute_difference_in_changes_between_members_as_percent_of_their_mean_size": 27.7}, "HISS against HSE06": {"on_each_member's_sign": {"agree": 3, "disagree": 0}, "on_each_pair's_order": {"agree": 3, "disagree": 0}, "mean_difference": 0.423, "mean_absolute_difference_as_percent_of_the_mean_size": 20.6, "mean_absolute_difference_in_changes_between_members_as_percent_of_their_mean_size": 18.0}, "r²SCAN against HSE06": {"on_each_member's_sign": {"agree": 3, "disagree": 0}, "on_each_pair's_order": {"agree": 3, "disagree": 0}, "mean_difference": -0.563, "mean_absolute_difference_as_percent_of_the_mean_size": 27.3, "mean_absolute_difference_in_changes_between_members_as_percent_of_their_mean_size": 20.8}}}, {"quantity": "the mean of the two charges' relaxation energies, in eV", "methods_and_checks": ["DFT, in supercells of 120 to 224 sites, with the screened hybrid HSE06, r²SCAN with 1/ε∞ of exact exchange (DD-r²SCAN), the middle-range hybrid HISS and plain r²SCAN. Each has its own band edges and its own curves, along the line between the two charges' minima. A small v is a vacancy. These missed their lab check: 20 in HSE06, mostly in GaN, were too large by 0.17 eV on average (53% of their mean), as an offset and not a factor, though changes within a host were good to 28%."], "members": [{"member": "Ga_i in zinc-blende GaP", "note": "Its own record has further notes.", "HSE06": 0.12, "DD-r²SCAN": 0.11, "r²SCAN": 0.1}, {"member": "Ga_i in wurtzite GaN", "note": "Its own record has further notes.", "HSE06": 0.96, "DD-r²SCAN": 0.99, "HISS": 1.11, "r²SCAN": 0.83}, {"member": "Ga_i in β-Ga₂O₃", "note": "+2 is never the stable charge. HSE06's and r²SCAN's rest on an extended curve.", "HSE06": 1.12, "DD-r²SCAN": 1.25, "HISS": 1.38, "r²SCAN": 0.91}]}, {"quantity": "the classical barrier to capturing an electron, in eV, where the level is in the gap and the curves give one under 2.5", "methods_and_checks": ["DFT, in supercells of 120 to 224 sites, with the screened hybrid HSE06, r²SCAN with 1/ε∞ of exact exchange (DD-r²SCAN), the middle-range hybrid HISS and plain r²SCAN. Each has its own band edges and its own curves, along the line between the two charges' minima. A small v is a vacancy. These missed their lab check: half of 16 in HSE06 were 0.12 to 2.3 eV where the measured activation energy is under 0.09, so a high one doesn't show that the real capture is slow."], "members": [{"member": "Ga_i in zinc-blende GaP", "note": "Its own record has further notes. HSE06's is over 2.5."}, {"member": "Ga_i in wurtzite GaN", "note": "Its own record has further notes. r²SCAN's rests on an extended curve.", "HSE06": 0.08, "r²SCAN": 0.01}, {"member": "Ga_i in β-Ga₂O₃", "note": "+2 is never the stable charge. HSE06's, DD-r²SCAN's and r²SCAN's rest on an extended curve.", "HSE06": 0.02, "DD-r²SCAN": 0.01, "HISS": 0.0, "r²SCAN": 0.04}]}, {"quantity": "the classical barrier to capturing a hole, in eV, where the level is in the gap and the curves give one under 2.5", "methods_and_checks": ["DFT, in supercells of 120 to 224 sites, with the screened hybrid HSE06, r²SCAN with 1/ε∞ of exact exchange (DD-r²SCAN), the middle-range hybrid HISS and plain r²SCAN. Each has its own band edges and its own curves, along the line between the two charges' minima. A small v is a vacancy. These missed their lab check: half of 16 in HSE06 were 0.12 to 2.3 eV where the measured activation energy is under 0.09, so a high one doesn't show that the real capture is slow."], "members": [{"member": "Ga_i in zinc-blende GaP", "note": "Its own record has further notes."}, {"member": "Ga_i in wurtzite GaN", "note": "Its own record has further notes."}, {"member": "Ga_i in β-Ga₂O₃", "note": "+2 is never the stable charge."}]}]}